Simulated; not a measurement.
{"material": "amorphous Ta₃₇Hf₃₆Sc₂₇ oxide", "nominal_atomic_percent": {"Hf": 11.8, "O": 67.21, "Sc": 8.85, "Ta": 12.13}, "how_its_cells_were_made": "The learned potential PET-MAD-S 1.6 cooled 6 melts of about 102 atoms (starting temperature 4400 to 4500 K) at 96 to 99 K/ps, with its pressure corrected to DFT's, to 45% of their starting temperature, and then to 300 K in a few ps. VASP, in r²SCAN+rVV10 without spin, then relaxed each glass's atoms and volume at 0 K. Springs kept the hot anions from pairing. So fast a quench leaves more disorder than a real glass has, and the composition may really crystallise or unmix.", "cell": "Number 4 of 6. One cell's values scatter about the glass's.", "atoms_in_the_cell": {"Hf": 12, "O": 70, "Sc": 9, "Ta": 13}, "structure": {"method": "A learned potential's quench, last relaxed in r²SCAN+rVV10 by our DFT code.", "cubic_cell_side_angstrom": 11.112, "positions_angstrom": {"Hf": [[2.42, 5.21, 8.27], [3.95, 9.44, 1.48], [6.37, 5.4, 0.11], [4.93, 4.19, 3.89], [5.63, 5.04, 7.62], [2.26, 0.98, 0.91], [4.03, 10.54, 8.91], [7.13, 2.1, 1.03], [9.19, 7.62, 0.61], [10.11, 2.24, 9.91], [0.84, 0.04, 6.82], [0.16, 3.41, 6.69]], "O": [[5.78, 10.26, 4.14], [7.24, 6.19, 6.84], [8.14, 8.7, 10.31], [2.28, 3.37, 7.19], [0.28, 4.07, 8.65], [6.86, 8.88, 6.34], [6.89, 0.36, 2.1], [6.7, 1.0, 10.49], [1.19, 1.28, 2.57], [8.8, 9.2, 1.81], [3.27, 5.24, 3.45], [8.98, 5.74, 4.45], [1.26, 6.28, 9.69], [1.13, 5.95, 6.92], [10.69, 7.61, 8.04], [4.41, 5.22, 0.26], [7.54, 0.24, 6.57], [3.97, 2.48, 4.2], [4.61, 10.25, 10.87], [0.09, 1.71, 8.02], [2.63, 0.7, 7.61], [9.94, 11.0, 6.22], [5.64, 2.68, 2.38], [9.9, 0.97, 3.84], [0.52, 3.81, 2.22], [3.44, 1.25, 10.11], [9.35, 2.87, 5.87], [6.33, 3.43, 10.73], [6.43, 6.14, 9.37], [9.11, 2.32, 0.71], [9.63, 6.02, 1.97], [4.03, 6.16, 7.91], [7.27, 7.74, 3.61], [8.32, 10.31, 4.35], [1.26, 9.27, 6.15], [6.93, 1.69, 4.45], [10.81, 8.59, 10.81], [0.8, 1.64, 5.48], [9.53, 3.27, 3.24], [2.11, 10.03, 0.78], [8.55, 2.77, 8.97], [2.99, 2.9, 1.09], [4.3, 9.59, 7.02], [7.41, 6.82, 1.11], [0.87, 7.04, 4.4], [2.62, 3.89, 9.81], [3.94, 0.3, 2.25], [10.65, 4.1, 11.0], [7.72, 4.35, 1.58], [9.77, 5.1, 7.13], [9.76, 8.07, 5.62], [1.87, 5.95, 1.49], [4.94, 3.36, 8.54], [3.53, 7.72, 0.38], [2.65, 9.21, 9.14], [4.4, 0.6, 5.33], [0.27, 10.23, 8.53], [6.01, 9.1, 1.5], [8.73, 9.26, 8.0], [5.33, 0.86, 7.66], [6.87, 4.71, 4.37], [3.83, 7.93, 2.87], [9.32, 6.25, 10.1], [0.91, 1.78, 10.73], [5.6, 5.7, 2.43], [9.5, 0.24, 10.11], [4.7, 4.25, 5.92], [5.99, 9.53, 8.96], [7.06, 3.59, 6.96], [0.62, 3.99, 4.77]], "Sc": [[1.54, 4.2, 0.43], [1.25, 5.38, 3.45], [1.95, 2.1, 8.95], [6.71, 2.18, 8.68], [6.59, 10.12, 10.82], [7.07, 8.01, 8.46], [3.98, 2.31, 6.46], [1.82, 8.33, 10.56], [4.27, 3.13, 10.65]], "Ta": [[0.15, 2.29, 3.72], [10.62, 5.92, 8.84], [7.28, 9.57, 2.85], [3.74, 6.39, 1.84], [0.44, 7.62, 6.09], [7.65, 6.0, 3.06], [8.57, 1.23, 5.19], [5.18, 1.05, 3.52], [8.22, 4.81, 6.0], [9.92, 9.69, 9.46], [9.68, 4.06, 1.56], [5.63, 10.52, 6.26], [8.66, 9.51, 6.08]]}}, "density": {"method": "The volume that VASP's r²SCAN+rVV10 gave after the learned potential's quench.", "known_error": "It was 4% from the measured density (root mean square) in 45 oxide glasses and dense films.", "g_per_cm3": 7.28}, "thermal_conductivity": {"method": "Calculated by the harmonic theory of Allen and Feldman, in r²SCAN+rVV10 without spin, by our plane-wave PAW DFT code. That relaxed the cell's atoms again at its volume, to 0.003 eV/Å, and found its force constants by perturbation theory, at 500 eV and Γ. They were interpolated to 4×4×4 wavevectors, with the long-ranged forces of the Born charges. A mode's diffusivity sums its couplings to the others by the heat flux, and we gave that sum's delta function a Gaussian's standard deviation of 1.1 meV, which is four spacings of the lower half of the modes. The modes have Bose–Einstein statistics, and the structure is frozen at every temperature. Anharmonicity, the long free paths of sound waves, any electrons' heat and a film's interfaces are left out.", "known_error": "It usually reads low, and it failed its check on films. For about 55 bulk oxide glasses at room temperature, it gave a median 0.8 of the measured value, and 0.65 to 1.1 for eight in ten. About a quarter of those were measured as diffusivities, which we multiplied by our own heat capacities. For 19 oxide and nitride films the median was 0.8 too, but that range was 0.5 to 1.6, and it predicted the changes between one laboratory's films no better than assuming none. In–Zn and In–Ga–Zn oxides read 0.45 to 0.75, and no oxide of Hf or Zr could be checked. Other temperatures are nearly unchecked, and the cold values can be much lower still, as Si₃N₄'s was at 100 K.", "at_300_k_w_per_m_k": 0.746, "along_x_y_and_z_at_300_k_w_per_m_k": [0.706, 0.763, 0.769], "by_temperature_w_per_m_k": {"100 K": 0.359, "150 K": 0.499, "200 K": 0.607, "250 K": 0.687, "300 K": 0.746, "400 K": 0.821, "500 K": 0.864, "600 K": 0.89}}, "dielectric_response": {"method": "Perturbation theory in r²SCAN+rVV10 by our DFT code, on a shifted 2×2×2 mesh, with the ions' part from the harmonic modes at Γ. One soft mode can dominate that part in a cell.", "known_error": "These weren't themselves checked against measurements. In 356 oxide cells both constants were a median 2% above those of a method in VASP, whose static constant erred by about 25% against measured oxides. That one was 1.6 to 1.8 times too high for five of nine films with much La or Zr, and only 0.4 to 0.6 of the four highest measured constants, those of Nb₂O₅, SrTa₂O₆, LaLuO₃ and a bismuth borate.", "electronic_dielectric_constant": 4.18, "static_dielectric_constant": 18.7, "mean_born_charges_e": {"Hf": 5.04, "O": -2.41, "Sc": 3.8, "Ta": 5.71}}, "run_times": ["r²SCAN+rVV10 relaxation, perturbation theory with a field and Allen–Feldman sums in our DFT code (104 atoms): 793 s on 16 vCPUs (AMD EPYC)."]}